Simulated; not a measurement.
{"formula": "Ba2ScNbO6", "space_group": "Fm-3m", "property": "surface energy and band edges", "of": {"face": "(1 1 0)", "termination": "half a plane of O, with half a plane of O at 0.08 Å and Ba2ScNbO2 at 1.50 Å beneath it as cut"}, "method": {"name": "r²SCAN on a slab, with HSE06 for the band edges that are marked so", "program": "dft", "known_error": "In our tests on ten faces, ionisation energies were on average 0.4 eV off in HSE06 and 0.8 in r²SCAN, and up to 1.1 and 1.7 too low (MgO), and seven faces' affinities 0.3 and 0.4 eV off on average, and up to 0.9 and 1.2; the surface energy is untested."}, "notes": ["The band edges are the crystal's own, and leave out the face's states in the gap.", "The cut isn't flat, but goes round some atoms.", "The cut breaks 25.0 Ba–O (2.91 Å), 4.2 Nb–O (2.00 Å) and 4.2 Sc–O (2.12 Å) bonds per nm², for the two new faces together.", "The slab is bare and stoichiometric. A learned potential (PET-OMat) chose its cut and starting positions, from which r²SCAN relaxed it, with its middle held. A reconstruction may have been missed.", "The remaining notes are on the crystal's structure and ground state.", "In a wide-gap oxide of Ti, V, Nb, Ta, Mo or W, the gap in r²SCAN is typically 0 to 15% below the measured edge of absorption, by our tests."], "caution": "Some of these results are doubtful; see the notes after them.", "values": {"surface_energy_J_per_m2": 1.37, "ionisation_energy_eV": 6.4, "electron_affinity_eV": 3.19, "ionisation_energy_hse06_eV": 7.11, "electron_affinity_hse06_eV": 2.89, "gap_at_face_eV": 2.99, "filled_surface_states_above_valence_top_eV": 0.22, "tensile_surface_stress_averaged_over_directions_N_per_m": -0.2, "outer_atoms_move_out_from_slab_middle_A": {"O": -0.39}}, "structure": {"cell": {"a": 8.238}, "sites": [["Ba", "8c", 0.25, 0.25, 0.25], ["Sc", "4a", 0, 0, 0], ["Nb", "4b", 0.5, 0.5, 0.5], ["O", "24e", 0.2571, 0, 0]], "relaxed_in": "r²SCAN", "starting_structure": "a calculated one from the Materials Project", "slab": {"atoms": 60, "thickness_A": 17.5, "surface_cell": {"a": 5.83, "b": 8.24, "gamma": 90.0}}}, "ground_state": {"method": "r²SCAN", "program": "dft", "energy_above_hull_meV_per_atom": 0, "magnetic_order": "none"}, "notes_on_the_results": {"notes": ["The surface stress isn't converged with thickness: a thinner slab gives -0.6 N/m."]}, "run_times": {"this_property": ["The learned potential PET-OMat, first guess at the structure, which DFT may not use (10 atoms): 6 s on 4 vCPUs (Intel Xeon).", "The learned potential PET-OMat, screening and relaxations of candidate slabs, 3 runs (at most 128 atoms): from 51 s (1 face) to 4.8 min (8 faces) on 16 vCPUs, summing to 6.7 min.", "r²SCAN single point, 9 runs: from 6 s (10 atoms, 96 k-points) to 54 s (50 atoms, 16 k-points, cell with vacuum) on 4 vCPUs, summing to 4.2 min.", "r²SCAN single point, 4 runs (cell with vacuum): from 15 s (60 atoms, 8 k-points) to 35 s (100 atoms, 8 k-points) on 16 vCPUs (AMD EPYC), summing to 89 s.", "r²SCAN relaxation in a fixed cell, 2 runs (cell with vacuum): 20 s (30 atoms, 9 k-points, 5 steps) and 41 s (40 atoms, 6 k-points, 7 steps) on 4 vCPUs.", "r²SCAN relaxation in a fixed cell, 4 runs (cell with vacuum): from 13 s (50 atoms, 9 k-points, 6 steps) to 43 s (100 atoms, 6 k-points, 6 steps) on 16 vCPUs (AMD EPYC), summing to 1.8 min.", "r²SCAN single point with band energies, 3 runs (cell with vacuum): from 31 s (50 atoms, 16 k-points, bands at 17 k-points) to 82 s (100 atoms, 8 k-points, bands at 18 k-points) on 16 vCPUs (AMD EPYC), summing to 2.8 min.", "r²SCAN single point with band energies (10 atoms, 4×4×4 k-mesh, bands at 1 k-point): 6 s on 4 vCPUs (AMD EPYC).", "HSE06 single point (10 atoms, 4×4×4 k-mesh): 9 s on 16 vCPUs (AMD EPYC).", "HSE06 single point, 3 runs (cell with vacuum): from 25 s (30 atoms, 9 k-points) to 2.0 min (60 atoms, 6 k-points) on 16 vCPUs (AMD EPYC), summing to 3.0 min.", "Together these used 4.6 vCPU-hours.", "These runs were for 3 cuts of its faces together."]}}